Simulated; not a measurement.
{"formula": "Mg6AuGa", "space_group": "I4/mmm", "property": "plasma frequency and Fermi velocity", "method": {"name": "r²SCAN", "program": "The DFT code and BoltzTraP2 26.3.1", "known_error": "In our tests on 28 metals, its plasma frequencies missed the measured ones by 13% in the median and were mostly too high, most of all in the magnets Fe and FeSn, at 1.7 and 2.6 times the measured."}, "notes": ["BoltzTraP2 interpolated the bands from 2208 irreducible k-points. The sums over the Fermi surface are at 300 K, without spin–orbit coupling. The plasma frequency is Drude's, unscreened. All electrons are taken to have one mean free path λ, which isn't calculated. Correlations that make electrons heavier are left out."], "structure": {"cell": {"a": 4.899, "c": 13.308}, "sites": [["Mg", "4e", 0, 0, 0.2468], ["Mg", "8g", 0, 0.5, 0.1123], ["Au", "2a", 0, 0, 0], ["Ga", "2b", 0, 0, 0.5]], "relaxed_in": "r²SCAN", "starting_structure": "a calculated one from the Alexandria database"}, "values": {"plasma_frequency_eV": 6.59, "rms_fermi_velocity_1e5_m_per_s": 9.73, "resistivity_times_mean_free_path_1e-16_ohm_m2": 12.0, "lowest_plasma_frequency_eV": 5.13, "highest_plasma_frequency_eV": 7.22, "resistivity_times_mean_free_path_along_best_axis_1e-16_ohm_m2": 10.4, "resistivity_times_mean_free_path_along_worst_axis_1e-16_ohm_m2": 17.3}, "ground_state": {"method": "r²SCAN", "program": "dft", "energy_above_hull_meV_per_atom": 98, "magnetic_order": "none"}, "notes_on_the_results": {"notes": ["The plasma frequency is 7.22 eV in the ab plane and 5.13 along c, with a root mean square of 6.59. On their own k-mesh, these sums have 0.35 states per eV and atom at the Fermi level.", "The resistivity times λ is 10.4 × 10⁻¹⁶ Ω m² in the ab plane and 17.3 along c, with a harmonic mean of 12.0."]}, "run_times": {"this_property": ["r²SCAN single point with band energies, 2 runs (8 atoms, 256 k-points): 23 s (bands at 60 k-points) and 33 s (bands at 153 k-points) on 4 vCPUs (Intel Xeon).", "r²SCAN single point with band energies, 7 runs (8 atoms, 256 k-points): from 7 s (bands at 320 k-points) to 37 s (bands at 2,208 k-points) on 16 vCPUs, summing to 1.9 min.", "BoltzTraP2, band interpolation and Boltzmann transport, 5 runs (8 atoms, 5 bands): from 9 s (153 irreducible k-points) to 43 s (2,208 irreducible k-points) on 4 vCPUs (AMD EPYC), summing to 88 s.", "Together these used 40 vCPU-minutes."]}}